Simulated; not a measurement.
{"formula": "La7Ir2Te2", "space_group": "Imm2", "property": "Bader charges", "method": {"name": "r²SCAN, with Bader's analysis of the density", "program": "our DFT code", "known_error": "In our tests on over 100 crystals, our DFT code's and VASP's mean charges of an element differed by 0.01 e in the median, and by about 0.3 e at most, in perchlorates, where our DFT code's match a calculation with all the electrons."}, "notes": ["Sites are numbered by element in the order of the structure's list, and are given only where an element's atoms differ by 0.05 e or more.", "A Bader charge is not an oxidation state: in a salt it's usually smaller, and in an alloy it also counts how the atoms share the space.", "Our own script averages the atoms' charges, and gives any maximum of the density on a bond between two like atoms of a non-metal or metalloid to those atoms.", "Electrons between the atoms, as in an electride, count as an atom's unless the density has a maximum there.", "The values leave out spin–orbit coupling."], "caution": "The crystal's structure or ground state is in some doubt; see the notes after the results.", "structure": {"cell": {"a": 4.115, "b": 16.745, "c": 10.104}, "sites": [["La", "2a", 0, 0, 0], ["La", "4d", 0, 0.1317, 0.4102], ["La", "4d", 0, 0.3165, 0.6091], ["La", "4d", 0, 0.354, 0.2674], ["Ir", "4d", 0, 0.2418, 0.9057], ["Te", "2a", 0, 0, 0.6621], ["Te", "2b", 0, 0.5, 0.7568]], "relaxed_in": "r²SCAN", "starting_structure": "a calculated one from the Open Quantum Materials Database"}, "values": {"mean_charges_e": {"La": 1.08, "Ir": -2.37, "Te": -1.42}, "charges_of_unlike_sites_e": {"La1": 0.84, "La2": 1.28, "La3": 0.97, "La4": 1.12}, "mean_basin_volumes_Å3": {"La": 27.7, "Ir": 35.9, "Te": 41.2}}, "ground_state": {"method": "r²SCAN", "program": "our DFT code", "energy_above_hull_meV_per_atom": 57, "magnetic_order": "ferromagnetic", "kind_of_order_is_decided_in_this_method": false}, "notes_on_the_results": {"notes": ["The remaining notes are on the crystal's structure and ground state.", "The magnetic order is undecided, since no order with opposed spins was tried. DFT often gives a metal weak moments that the real one lacks, so this one's may not be real."]}, "run_times": {"this_property": ["Our DFT code, r²SCAN single point with Bader charges, 2 runs (11 atoms, 288 k-points, spin-polarised): 99 s to 3.0 min each on 16 vCPUs (AMD EPYC)."]}}